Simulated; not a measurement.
{"material": "amorphous HfO₂ on GaSb", "family": "amorphous insulators on silicon, germanium and other cubic channels", "design": {"channel": "GaSb", "host": "Hf", "guest": null, "share": 0.3, "nitrogen": 0}, "what": "one periodic stack of amorphous HfO₂ and GaSb(001), with two interfaces", "formula": "Ga48Hf50O112Sb40", "method": "A stack is periodic, with two abrupt interfaces on GaSb(001), and has no native oxide, interlayer, hydrogen or fixed charge. Both of the channel's faces end in Ga. The insulator has just enough extra anions to take the electrons of the faces' cut bonds. The insulator was melted and quenched between the faces by the learned potential PET-MAD, with every mass set to 25 u, under restraints that keep the channel whole, its back bonds free of anions, the anions apart and the film unpolarised. Then r²SCAN relaxed it for up to about eight steps at one k-point, with the channel's inner planes held, and lined up the two sides by the potentials at their atoms. The insulator's edges are medians over 6 cells of the glass alone, which PET-MAD quenched and r²SCAN relaxed. They are from PBE0 with 1/ε∞ of exact exchange, in one snapshot of PET-MAD's zero-point and 300 K vibrations. The channel's edges are HSE06's at r²SCAN's lattice, with the valence edge raised as spin–orbit coupling raises r²SCAN's. The code is our DFT code, but for the channel's lattice and spin–orbit shift and the glass's ε∞, which are VASP's.", "check_against_measurements": {"summary": "This method failed its check, against internal photoemission from one group on 12 channels and photoemission from seven groups on silicon. Between channels, a change in the insulator's conduction edge over the channel's valence edge was 0.68 eV off (root mean square), where 0.5 was allowed and predicting no change gives 0.70. A change of insulator was 0.69 eV off for electrons, against 0.64, and 0.87 for holes, against 0.92. Without silica, both were about twice as far off as predicting no change. Against internal photoemission, the conduction edges of insulators other than silica lay 0.5 eV too low on silicon, on average, and 0.5 eV too high on germanium. Barriers for holes were 0.7 eV too high on average, and Al₂O₃'s and HfO₂'s on silicon 0.9 to 2.3 eV too high. Nine of the alloy channels weren't compared, SiGe among them. The channel's gap, which the barrier for electrons subtracts, is unchecked, as are the density, the permittivity and the bonds.", "properties": {}}, "caveats": ["The potential feels no long-range field, and it sets where the ions near the interface end up, and so the interface's dipole. Melting eight pairs again in r²SCAN moved their mean barriers by up to 0.7 eV, and the standard errors leave that out.", "A stack has a gap if r²SCAN gives it over 0.3 eV at its one k-point. The others are averaged in, and the mean is unsound if they are the majority.", "By our own rule, a cell is partly crystallised if its cations' strongest Bragg peak is over half a perfect crystal's. Glassy ones have 0.15 to 0.4 of it, and some lie between.", "The hybrid's gaps of these glasses can miss those of real films by about 2 eV either way. Silica's is 9.9 eV against a measured 8.9 (Afanas'ev and Stesmans, 2000)."], "this_stack": {"electron_barrier_ev": 2.775, "hole_barrier_ev": 2.942, "r2scan_gap_at_one_k_point_ev": 1.078}, "mean_of_all_stacks": {"electron_barrier_ev": 2.408, "hole_barrier_ev": 3.308, "percent_with_a_gap": 100.0}, "partly_crystallised": false, "strongest_bragg_peak_of_the_cations": 0.204, "mean_atom_of_the_channel_faces": {"bonds_to_insulator_anions": 1.938, "bonds_to_insulator_cations": 0.062, "bonds_along_the_face": 0.0, "share_with_under_four_bonds": 0.062}, "largest_force_left_ev_angstrom": 0.062, "quench_ps": 13.8, "structure_from_learned_potential": {"lattice_angstrom": [[12.272, 0.0, 0.0], [0.0, 12.272, 0.0], [0.0, 0.0, 33.004]], "sites_fractional": [["Ga", 0.0086, 0.0023, 0.449], ["Ga", 0.2787, 0.2833, 0.4603], ["Ga", 0.0272, 0.5329, 0.4624], ["Ga", 0.2537, 0.722, 0.4617], ["Ga", 0.5004, 0.034, 0.477], ["Ga", 0.7919, 0.2398, 0.4802], ["Ga", 0.4817, 0.4822, 0.477], ["Ga", 0.7857, 0.8014, 0.4605], ["Sb", 0.1273, 0.3827, 0.4181], ["Sb", 0.3813, 0.1299, 0.4182], ["Sb", 0.1482, 0.8703, 0.4161], ["Sb", 0.3931, 0.6145, 0.4186], ["Sb", 0.6389, 0.3719, 0.4322], ["Sb", 0.8735, 0.1361, 0.4156], ["Sb", 0.6192, 0.89, 0.4219], ["Sb", 0.8741, 0.6328, 0.4201], ["Ga", 0.0035, 0.2557, 0.3713], ["Ga", 0.258, 0.0047, 0.3708], ["Ga", 0.0045, 0.7526, 0.3726], ["Ga", 0.2548, 0.5039, 0.3715], ["Ga", 0.5149, 0.2602, 0.3758], ["Ga", 0.7479, 0.0008, 0.3719], ["Ga", 0.5086, 0.7547, 0.3734], ["Ga", 0.746, 0.4968, 0.3765], ["Sb", 0.125, 0.125, 0.3254], ["Sb", 0.375, 0.375, 0.3254], ["Sb", 0.125, 0.625, 0.3254], ["Sb", 0.375, 0.875, 0.3254], ["Sb", 0.625, 0.125, 0.3254], ["Sb", 0.875, 0.375, 0.3254], ["Sb", 0.625, 0.625, 0.3254], ["Sb", 0.875, 0.875, 0.3254], ["Ga", 0.0, 0.0, 0.2789], ["Ga", 0.25, 0.25, 0.2789], ["Ga", 0.0, 0.5, 0.2789], ["Ga", 0.25, 0.75, 0.2789], ["Ga", 0.5, 0.0, 0.2789], ["Ga", 0.75, 0.25, 0.2789], ["Ga", 0.5, 0.5, 0.2789], ["Ga", 0.75, 0.75, 0.2789], ["Sb", 0.125, 0.375, 0.2324], ["Sb", 0.375, 0.125, 0.2324], ["Sb", 0.125, 0.875, 0.2324], ["Sb", 0.375, 0.625, 0.2324], ["Sb", 0.625, 0.375, 0.2324], ["Sb", 0.875, 0.125, 0.2324], ["Sb", 0.625, 0.875, 0.2324], ["Sb", 0.875, 0.625, 0.2324], ["Ga", 0.0, 0.25, 0.1859], ["Ga", 0.25, 0.0, 0.1859], ["Ga", 0.0, 0.75, 0.1859], ["Ga", 0.25, 0.5, 0.1859], ["Ga", 0.5, 0.25, 0.1859], ["Ga", 0.75, 0.0, 0.1859], ["Ga", 0.5, 0.75, 0.1859], ["Ga", 0.75, 0.5, 0.1859], ["Sb", 0.125, 0.125, 0.1394], ["Sb", 0.375, 0.375, 0.1394], ["Sb", 0.125, 0.625, 0.1394], ["Sb", 0.375, 0.875, 0.1394], ["Sb", 0.625, 0.125, 0.1394], ["Sb", 0.875, 0.375, 0.1394], ["Sb", 0.625, 0.625, 0.1394], ["Sb", 0.875, 0.875, 0.1394], ["Ga", 0.0004, 0.0043, 0.0923], ["Ga", 0.2477, 0.2473, 0.092], ["Ga", 0.9958, 0.5064, 0.0948], ["Ga", 0.2486, 0.7516, 0.0946], ["Ga", 0.5004, 0.9997, 0.0888], ["Ga", 0.7492, 0.2443, 0.0924], ["Ga", 0.4998, 0.4995, 0.0946], ["Ga", 0.75, 0.7518, 0.0922], ["Sb", 0.1124, 0.3769, 0.0507], ["Sb", 0.3607, 0.1158, 0.0409], ["Sb", 0.1255, 0.8739, 0.0487], ["Sb", 0.3767, 0.6272, 0.05], ["Sb", 0.6234, 0.3737, 0.0472], ["Sb", 0.8757, 0.1274, 0.0431], ["Sb", 0.6343, 0.8714, 0.0407], ["Sb", 0.8816, 0.6326, 0.0464], ["Ga", 0.9604, 0.2963, 0.0016], ["Ga", 0.2558, 0.9589, 0.9937], ["Ga", 0.9935, 0.7689, 0.998], ["Ga", 0.2461, 0.4963, 0.0092], ["Ga", 0.4429, 0.2973, 0.0128], ["Ga", 0.795, 0.9683, 0.9962], ["Ga", 0.5442, 0.6965, 0.0054], ["Ga", 0.7626, 0.4966, 0.0046], ["O", 0.2818, 0.9644, 0.7724], ["O", 0.2514, 0.9917, 0.5482], ["O", 0.8349, 0.1181, 0.7345], ["Hf", 0.4101, 0.6791, 0.5561], ["O", 0.0698, 0.1119, 0.5891], ["Hf", 0.6663, 0.857, 0.5544], ["O", 0.9962, 0.0018, 0.7875], ["O", 0.2274, 0.6507, 0.646], ["O", 0.4741, 0.6765, 0.9549], ["Hf", 0.1804, 0.8733, 0.7381], ["Hf", 0.0415, 0.3649, 0.6511], ["O", 0.2886, 0.2048, 0.5817], ["O", 0.7519, 0.9369, 0.8641], ["Hf", 0.4314, 0.3509, 0.8045], ["O", 0.3432, 0.5161, 0.6829], ["Hf", 0.517, 0.2398, 0.7156], ["O", 0.1732, 0.9132, 0.857], ["O", 0.3461, 0.3887, 0.9874], ["O", 0.0609, 0.7921, 0.5341], ["O", 0.556, 0.279, 0.563], ["O", 0.2335, 0.2296, 0.5092], ["O", 0.7624, 0.7515, 0.9036], ["O", 0.3423, 0.8006, 0.596], ["O", 0.4239, 0.2006, 0.7654], ["O", 0.4099, 0.9738, 0.8364], ["O", 0.1032, 0.4514, 0.7013], ["O", 0.1429, 0.8958, 0.6265], ["O", 0.3828, 0.3681, 0.4901], ["O", 0.7509, 0.4422, 0.5404], ["Hf", 0.7377, 0.4517, 0.6758], ["Hf", 0.0635, 0.0355, 0.8381], ["O", 0.9273, 0.8097, 0.6507], ["O", 0.9055, 0.8972, 0.4656], ["Hf", 0.6178, 0.4421, 0.5724], ["O", 0.9722, 0.7811, 0.8893], ["Hf", 0.1909, 0.271, 0.8529], ["Hf", 0.7618, 0.599, 0.7795], ["O", 0.9273, 0.0293, 0.6629], ["O", 0.1113, 0.57, 0.7643], ["O", 0.7813, 0.4595, 0.7466], ["O", 0.4576, 0.0373, 0.5971], ["O", 0.6435, 0.171, 0.7551], ["Hf", 0.0843, 0.0493, 0.6444], ["O", 0.9017, 0.4023, 0.685], ["O", 0.6718, 0.3158, 0.7025], ["Hf", 0.9074, 0.4145, 0.545], ["O", 0.0335, 0.1977, 0.8401], ["O", 0.3131, 0.5699, 0.7564], ["O", 0.574, 0.5935, 0.7734], ["O", 0.9543, 0.4807, 0.8043], ["O", 0.2495, 0.5257, 0.8803], ["O", 0.2563, 0.7632, 0.7062], ["O", 0.5515, 0.0901, 0.6897], ["Hf", 0.2716, 0.2376, 0.6403], ["O", 0.8987, 0.8677, 0.9739], ["Hf", 0.3797, 0.7549, 0.6569], ["Hf", 0.6406, 0.8251, 0.8702], ["O", 0.5921, 0.9309, 0.7521], ["Hf", 0.2022, 0.5904, 0.7076], ["Hf", 0.8788, 0.7376, 0.704], ["O", 0.5941, 0.9774, 0.5165], ["O", 0.8776, 0.7033, 0.8168], ["O", 0.1039, 0.9939, 0.7072], ["O", 0.8796, 0.9536, 0.5749], ["Hf", 0.308, 0.9604, 0.6031], ["O", 0.7896, 0.8085, 0.5182], ["O", 0.2317, 0.7572, 0.9099], ["O", 0.1036, 0.2192, 0.6625], ["O", 0.4665, 0.4499, 0.919], ["Hf", 0.5396, 0.9746, 0.6439], ["O", 0.9119, 0.3031, 0.5039], ["Hf", 0.7078, 0.3985, 0.8572], ["Hf", 0.1098, 0.8731, 0.9133], ["O", 0.4371, 0.6262, 0.6176], ["O", 0.7245, 0.7187, 0.7397], ["O", 0.7651, 0.0086, 0.9449], ["O", 0.7526, 0.5461, 0.8394], ["O", 0.8517, 0.331, 0.8792], ["O", 0.3637, 0.8753, 0.9728], ["Hf", 0.9555, 0.392, 0.9187], ["O", 0.6632, 0.9974, 0.5924], ["O", 0.0773, 0.734, 0.9546], ["Hf", 0.3099, 0.4276, 0.9247], ["O", 0.6374, 0.5943, 0.5906], ["O", 0.0395, 0.0293, 0.5052], ["O", 0.015, 0.8177, 0.7444], ["Hf", 0.971, 0.4617, 0.7414], ["O", 0.573, 0.6516, 0.8792], ["Hf", 0.3112, 0.8498, 0.8223], ["Hf", 0.5792, 0.5564, 0.9274], ["O", 0.9687, 0.5596, 0.9101], ["O", 0.4858, 0.3905, 0.7467], ["O", 0.2519, 0.2907, 0.9071], ["Hf", 0.1316, 0.6456, 0.5388], ["Hf", 0.0818, 0.7395, 0.6357], ["O", 0.8661, 0.4089, 0.978], ["Hf", 0.7753, 0.272, 0.75], ["Hf", 0.3924, 0.2809, 0.5447], ["Hf", 0.3978, 0.7925, 0.9241], ["O", 0.7866, 0.6267, 0.669], ["O", 0.6978, 0.4005, 0.6225], ["O", 0.4243, 0.7639, 0.787], ["O", 0.026, 0.2843, 0.9526], ["Hf", 0.6868, 0.0303, 0.7236], ["O", 0.3636, 0.2366, 0.8394], ["O", 0.0103, 0.5243, 0.5199], ["O", 0.9669, 0.3757, 0.5982], ["O", 0.1996, 0.5274, 0.9558], ["O", 0.0442, 0.6654, 0.6881], ["O", 0.2906, 0.726, 0.516], ["O", 0.5368, 0.7732, 0.5464], ["Hf", 0.9477, 0.996, 0.7295], ["O", 0.4649, 0.1423, 0.5165], ["O", 0.1813, 0.777, 0.7898], ["O", 0.0509, 0.6421, 0.5918], ["O", 0.4785, 0.7084, 0.7078], ["O", 0.4027, 0.3978, 0.5893], ["O", 0.5451, 0.8066, 0.6425], ["O", 0.4981, 0.5378, 0.529], ["O", 0.7342, 0.7941, 0.6074], ["Hf", 0.3151, 0.5077, 0.6191], ["O", 0.7011, 0.4604, 0.9132], ["Hf", 0.0292, 0.6956, 0.79], ["O", 0.061, 0.379, 0.8713], ["Hf", 0.6014, 0.118, 0.5525], ["O", 0.1648, 0.9789, 0.9511], ["Hf", 0.9427, 0.3296, 0.8243], ["O", 0.9112, 0.6226, 0.7478], ["O", 0.1061, 0.6346, 0.8429], ["Hf", 0.4881, 0.6483, 0.8264], ["O", 0.2503, 0.0763, 0.6442], ["O", 0.1983, 0.3909, 0.6306], ["O", 0.1383, 0.6289, 0.4749], ["O", 0.565, 0.3606, 0.8355], ["O", 0.7231, 0.1657, 0.52], ["O", 0.6979, 0.9663, 0.6671], ["O", 0.4, 0.2616, 0.6742], ["O", 0.5939, 0.5386, 0.6814], ["O", 0.9466, 0.3051, 0.7612], ["O", 0.2276, 0.3806, 0.8086], ["Hf", 0.947, 0.8954, 0.5261], ["Hf", 0.6435, 0.6744, 0.639], ["O", 0.2634, 0.5756, 0.567], ["O", 0.6218, 0.7617, 0.815], ["O", 0.9896, 0.9914, 0.8913], ["Hf", 0.4682, 0.5418, 0.7227], ["Hf", 0.8238, 0.9278, 0.6297], ["Hf", 0.8511, 0.9139, 0.9096], ["Hf", 0.8722, 0.6596, 0.8749], ["Hf", 0.1326, 0.6234, 0.9074], ["Hf", 0.2315, 0.5397, 0.8121], ["O", 0.6464, 0.587, 0.9845], ["O", 0.7785, 0.305, 0.8101], ["O", 0.3987, 0.51, 0.8238], ["O", 0.2072, 0.115, 0.8287], ["Hf", 0.1549, 0.1108, 0.5397], ["O", 0.3814, 0.7396, 0.8605], ["O", 0.825, 0.8961, 0.7221], ["O", 0.3856, 0.9185, 0.6612], ["Hf", 0.3548, 0.0941, 0.8045], ["Hf", 0.5698, 0.7753, 0.754], ["O", 0.5246, 0.874, 0.9054]]}, "structure_after_r2scan": {"lattice_angstrom": [[12.272, 0.0, 0.0], [0.0, 12.272, 0.0], [0.0, 0.0, 33.004]], "sites_fractional": [["Ga", 0.9996, 0.0018, 0.4474], ["Ga", 0.2674, 0.2821, 0.4574], ["Ga", 0.0241, 0.535, 0.46], ["Ga", 0.249, 0.7257, 0.4602], ["Ga", 0.4878, 0.0327, 0.4762], ["Ga", 0.7814, 0.2437, 0.4798], ["Ga", 0.4726, 0.4782, 0.4771], ["Ga", 0.7764, 0.8004, 0.4576], ["Sb", 0.1212, 0.3851, 0.416], ["Sb", 0.3762, 0.1317, 0.417], ["Sb", 0.143, 0.8733, 0.4158], ["Sb", 0.3909, 0.6152, 0.4189], ["Sb", 0.6341, 0.3733, 0.4324], ["Sb", 0.8687, 0.139, 0.4153], ["Sb", 0.6122, 0.8926, 0.4206], ["Sb", 0.87, 0.6337, 0.4191], ["Ga", 0.0015, 0.2542, 0.3705], ["Ga", 0.2561, 0.0034, 0.3701], ["Ga", 0.0032, 0.7521, 0.3722], ["Ga", 0.2544, 0.5043, 0.3713], ["Ga", 0.5145, 0.259, 0.3754], ["Ga", 0.7473, 0.0009, 0.3718], ["Ga", 0.5065, 0.7534, 0.3729], ["Ga", 0.7444, 0.4959, 0.376], ["Sb", 0.125, 0.125, 0.3254], ["Sb", 0.375, 0.375, 0.3254], ["Sb", 0.125, 0.625, 0.3254], ["Sb", 0.375, 0.875, 0.3254], ["Sb", 0.625, 0.125, 0.3254], ["Sb", 0.875, 0.375, 0.3254], ["Sb", 0.625, 0.625, 0.3254], ["Sb", 0.875, 0.875, 0.3254], ["Ga", 0.0, 0.0, 0.2789], ["Ga", 0.25, 0.25, 0.2789], ["Ga", 0.0, 0.5, 0.2789], ["Ga", 0.25, 0.75, 0.2789], ["Ga", 0.5, 0.0, 0.2789], ["Ga", 0.75, 0.25, 0.2789], ["Ga", 0.5, 0.5, 0.2789], ["Ga", 0.75, 0.75, 0.2789], ["Sb", 0.125, 0.375, 0.2324], ["Sb", 0.375, 0.125, 0.2324], ["Sb", 0.125, 0.875, 0.2324], ["Sb", 0.375, 0.625, 0.2324], ["Sb", 0.625, 0.375, 0.2324], ["Sb", 0.875, 0.125, 0.2324], ["Sb", 0.625, 0.875, 0.2324], ["Sb", 0.875, 0.625, 0.2324], ["Ga", 0.0, 0.25, 0.1859], ["Ga", 0.25, 0.0, 0.1859], ["Ga", 0.0, 0.75, 0.1859], ["Ga", 0.25, 0.5, 0.1859], ["Ga", 0.5, 0.25, 0.1859], ["Ga", 0.75, 0.0, 0.1859], ["Ga", 0.5, 0.75, 0.1859], ["Ga", 0.75, 0.5, 0.1859], ["Sb", 0.125, 0.125, 0.1394], ["Sb", 0.375, 0.375, 0.1394], ["Sb", 0.125, 0.625, 0.1394], ["Sb", 0.375, 0.875, 0.1394], ["Sb", 0.625, 0.125, 0.1394], ["Sb", 0.875, 0.375, 0.1394], ["Sb", 0.625, 0.625, 0.1394], ["Sb", 0.875, 0.875, 0.1394], ["Ga", 0.9994, 0.005, 0.0918], ["Ga", 0.2466, 0.2466, 0.0918], ["Ga", 0.9954, 0.5062, 0.0946], ["Ga", 0.2476, 0.7525, 0.0941], ["Ga", 0.4991, 0.9994, 0.0884], ["Ga", 0.7482, 0.2434, 0.0919], ["Ga", 0.4985, 0.4996, 0.0943], ["Ga", 0.748, 0.7526, 0.0919], ["Sb", 0.1071, 0.3726, 0.0498], ["Sb", 0.3547, 0.1114, 0.0399], ["Sb", 0.119, 0.8696, 0.0476], ["Sb", 0.3719, 0.6235, 0.0487], ["Sb", 0.6179, 0.3706, 0.0465], ["Sb", 0.871, 0.1237, 0.0418], ["Sb", 0.6295, 0.8678, 0.0394], ["Sb", 0.8751, 0.6279, 0.0459], ["Ga", 0.9542, 0.2921, 0.0004], ["Ga", 0.2448, 0.9574, 0.9919], ["Ga", 0.9837, 0.7641, 0.9972], ["Ga", 0.2406, 0.4914, 0.0083], ["Ga", 0.4363, 0.2933, 0.0124], ["Ga", 0.7875, 0.965, 0.9945], ["Ga", 0.5378, 0.6926, 0.0038], ["Ga", 0.7538, 0.493, 0.0035], ["O", 0.2695, 0.9624, 0.7715], ["O", 0.2386, 0.9855, 0.5457], ["O", 0.8223, 0.1142, 0.7331], ["Hf", 0.4003, 0.6843, 0.5561], ["O", 0.0548, 0.0993, 0.5868], ["Hf", 0.6589, 0.8583, 0.553], ["O", 0.9939, 0.9921, 0.7851], ["O", 0.2157, 0.6512, 0.6445], ["O", 0.464, 0.6736, 0.9536], ["Hf", 0.1647, 0.8736, 0.7378], ["Hf", 0.026, 0.3654, 0.6504], ["O", 0.2665, 0.1937, 0.5767], ["O", 0.7408, 0.9273, 0.8622], ["Hf", 0.4164, 0.3476, 0.8021], ["O", 0.3275, 0.5144, 0.6813], ["Hf", 0.5018, 0.2367, 0.7138], ["O", 0.1645, 0.9092, 0.8571], ["O", 0.3391, 0.3826, 0.9863], ["O", 0.0478, 0.7895, 0.5267], ["O", 0.5373, 0.2849, 0.5605], ["O", 0.2198, 0.2264, 0.5053], ["O", 0.7515, 0.7415, 0.902], ["O", 0.3348, 0.8027, 0.5943], ["O", 0.4109, 0.1959, 0.7637], ["O", 0.3981, 0.9699, 0.8352], ["O", 0.0877, 0.4485, 0.7017], ["O", 0.135, 0.8964, 0.6261], ["O", 0.3696, 0.3668, 0.4879], ["O", 0.7472, 0.4438, 0.536], ["Hf", 0.7227, 0.4492, 0.6738], ["Hf", 0.0531, 0.029, 0.8369], ["O", 0.9149, 0.807, 0.649], ["O", 0.8948, 0.8966, 0.4621], ["Hf", 0.6159, 0.4414, 0.5684], ["O", 0.9606, 0.7734, 0.8882], ["Hf", 0.1775, 0.2653, 0.8519], ["Hf", 0.7458, 0.5985, 0.7784], ["O", 0.9171, 0.0273, 0.6611], ["O", 0.0969, 0.5709, 0.7632], ["O", 0.7663, 0.4574, 0.7465], ["O", 0.4455, 0.0408, 0.5952], ["O", 0.63, 0.1678, 0.7532], ["Hf", 0.0762, 0.0526, 0.6438], ["O", 0.8854, 0.4014, 0.6843], ["O", 0.6569, 0.3143, 0.7008], ["Hf", 0.9033, 0.4156, 0.5427], ["O", 0.0193, 0.1894, 0.8375], ["O", 0.2971, 0.5668, 0.7546], ["O", 0.5571, 0.5896, 0.7707], ["O", 0.9463, 0.4733, 0.804], ["O", 0.2343, 0.5142, 0.8789], ["O", 0.2389, 0.7648, 0.7047], ["O", 0.5395, 0.0887, 0.6875], ["Hf", 0.2623, 0.2483, 0.6347], ["O", 0.89, 0.8631, 0.9724], ["Hf", 0.3655, 0.7577, 0.6562], ["Hf", 0.631, 0.8141, 0.868], ["O", 0.5794, 0.9262, 0.7491], ["Hf", 0.1866, 0.5868, 0.7064], ["Hf", 0.8656, 0.7324, 0.702], ["O", 0.5819, 0.9795, 0.5155], ["O", 0.8642, 0.6987, 0.8158], ["O", 0.0914, 0.9941, 0.706], ["O", 0.8601, 0.9457, 0.572], ["Hf", 0.2956, 0.9648, 0.6016], ["O", 0.7772, 0.8087, 0.5148], ["O", 0.2206, 0.7504, 0.909], ["O", 0.0912, 0.2211, 0.6585], ["O", 0.4531, 0.4472, 0.9169], ["Hf", 0.5284, 0.9747, 0.6418], ["O", 0.9057, 0.301, 0.5029], ["Hf", 0.6934, 0.3923, 0.8557], ["Hf", 0.0975, 0.8665, 0.9127], ["O", 0.427, 0.6249, 0.6166], ["O", 0.7098, 0.7153, 0.7371], ["O", 0.7552, 0.0032, 0.9432], ["O", 0.7409, 0.5381, 0.8375], ["O", 0.8377, 0.3254, 0.8778], ["O", 0.3525, 0.8779, 0.9689], ["Hf", 0.9415, 0.3845, 0.9177], ["O", 0.6498, 0.0001, 0.5907], ["O", 0.0662, 0.7275, 0.9536], ["Hf", 0.2979, 0.419, 0.9239], ["O", 0.6285, 0.5917, 0.5885], ["O", 0.026, 0.028, 0.5033], ["O", 0.0009, 0.8119, 0.7414], ["Hf", 0.9556, 0.4585, 0.7414], ["O", 0.5606, 0.6427, 0.8767], ["Hf", 0.2991, 0.8466, 0.8211], ["Hf", 0.5672, 0.5515, 0.9261], ["O", 0.9589, 0.5514, 0.9089], ["O", 0.4696, 0.3874, 0.7443], ["O", 0.2408, 0.2822, 0.9058], ["Hf", 0.1251, 0.6481, 0.536], ["Hf", 0.0713, 0.7414, 0.6351], ["O", 0.857, 0.4036, 0.9771], ["Hf", 0.7602, 0.2695, 0.7487], ["Hf", 0.3731, 0.2771, 0.542], ["Hf", 0.3868, 0.7883, 0.9224], ["O", 0.7708, 0.6237, 0.6668], ["O", 0.6904, 0.3977, 0.6198], ["O", 0.4126, 0.7612, 0.7856], ["O", 0.0149, 0.2769, 0.9508], ["Hf", 0.6737, 0.0278, 0.7216], ["O", 0.35, 0.2343, 0.8374], ["O", 0.0074, 0.5242, 0.5175], ["O", 0.956, 0.377, 0.5965], ["O", 0.1909, 0.5213, 0.955], ["O", 0.029, 0.6595, 0.6856], ["O", 0.2836, 0.7293, 0.5147], ["O", 0.5314, 0.7701, 0.5439], ["Hf", 0.9343, 0.993, 0.7275], ["O", 0.4496, 0.1417, 0.5151], ["O", 0.1654, 0.7782, 0.7893], ["O", 0.0451, 0.6516, 0.5889], ["O", 0.4632, 0.7061, 0.7059], ["O", 0.3632, 0.3719, 0.5944], ["O", 0.5315, 0.8068, 0.6415], ["O", 0.4879, 0.5267, 0.5301], ["O", 0.7185, 0.7939, 0.6066], ["Hf", 0.3008, 0.5093, 0.6179], ["O", 0.6876, 0.4544, 0.9117], ["Hf", 0.016, 0.695, 0.7889], ["O", 0.0469, 0.369, 0.8704], ["Hf", 0.586, 0.1206, 0.5518], ["O", 0.1482, 0.9733, 0.9509], ["Hf", 0.9286, 0.322, 0.8232], ["O", 0.8961, 0.6194, 0.7471], ["O", 0.0925, 0.6307, 0.842], ["Hf", 0.4734, 0.6425, 0.8245], ["O", 0.2406, 0.0836, 0.6414], ["O", 0.1777, 0.4003, 0.6304], ["O", 0.1383, 0.6265, 0.4721], ["O", 0.5512, 0.3592, 0.8319], ["O", 0.7063, 0.1708, 0.5184], ["O", 0.6861, 0.9664, 0.6647], ["O", 0.3851, 0.2591, 0.6726], ["O", 0.5776, 0.5343, 0.6791], ["O", 0.9306, 0.3005, 0.7597], ["O", 0.2101, 0.3747, 0.8065], ["Hf", 0.9339, 0.8943, 0.5229], ["Hf", 0.6268, 0.6717, 0.6371], ["O", 0.2566, 0.5758, 0.5649], ["O", 0.6131, 0.7514, 0.8124], ["O", 0.9771, 0.9832, 0.8893], ["Hf", 0.4528, 0.5382, 0.7207], ["Hf", 0.8131, 0.9264, 0.6284], ["Hf", 0.8391, 0.9061, 0.908], ["Hf", 0.8631, 0.651, 0.8736], ["Hf", 0.1224, 0.6161, 0.9069], ["Hf", 0.2148, 0.5333, 0.8111], ["O", 0.6392, 0.5849, 0.9824], ["O", 0.7639, 0.2989, 0.8088], ["O", 0.3823, 0.5063, 0.8213], ["O", 0.1956, 0.1098, 0.828], ["Hf", 0.1441, 0.107, 0.5383], ["O", 0.3683, 0.7344, 0.8587], ["O", 0.8121, 0.8928, 0.7191], ["O", 0.3725, 0.9204, 0.6591], ["Hf", 0.3431, 0.0905, 0.8037], ["Hf", 0.5559, 0.7713, 0.7519], ["O", 0.5157, 0.8653, 0.9028]]}, "definitions": "The barrier for holes is the channel's valence edge less the insulator's, and that for electrons is the insulator's conduction edge less the channel's. By our own rule, the glass's valence edge passes over one filled level for every 20 anions, which in oxides usually puts it 0.2 to 0.7 eV under the highest, and with nitrogen can put it further. Its conduction edge passes over up to as many empty levels that are spread over fewer than ten atoms.", "run_times": ["r²SCAN and HSE06 on the channel's crystal in our DFT code (8 atoms): 64 s on 16 vCPUs (AMD EPYC).", "melt, quench and vibrations of the glass with PET-MAD, 6 runs (99 atoms): 858 to 1,550 s each on 4 vCPUs (AMD EPYC, Intel Xeon).", "r²SCAN relaxation of the glass in our DFT code, 6 runs (99 atoms): 121 to 575 s each on 16 vCPUs (AMD EPYC, Intel Xeon).", "levels of the glass in our DFT code, once with HSE06 and twice with dielectric-dependent PBE0, 6 runs (99 atoms): 457 to 883 s each on 16 vCPUs (AMD EPYC, Intel Xeon).", "melt and quench of the insulator on the channel with PET-MAD, 10 runs (250 atoms): 523 to 1,205 s each on 16 vCPUs (AMD EPYC, Intel Xeon).", "r²SCAN relaxation of the stack in our DFT code, 10 runs (250 atoms): 425 to 1,038 s each on 16 vCPUs (AMD EPYC, Intel Xeon)."]}